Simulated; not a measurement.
{"formula": "Ru2AlGe", "space_group": "P4/mmm", "property": "plasma frequency and Fermi velocity", "method": {"name": "r²SCAN", "program": "The DFT code and BoltzTraP2 26.3.1", "known_error": "In our tests on 28 metals, its plasma frequencies missed the measured ones by 13% in the median and were mostly too high, most of all in the magnets Fe and FeSn, at 1.7 and 2.6 times the measured."}, "notes": ["BoltzTraP2 interpolated the bands from 336 irreducible k-points. The sums over the Fermi surface are at 300 K, without spin–orbit coupling. The plasma frequency is Drude's, unscreened. All electrons are taken to have one mean free path λ, which isn't calculated. Correlations that make electrons heavier are left out."], "values": {"plasma_frequency_eV": 6.39, "rms_fermi_velocity_1e5_m_per_s": 7.06, "resistivity_times_mean_free_path_1e-16_ohm_m2": 10.3, "lowest_plasma_frequency_eV": 6.36, "highest_plasma_frequency_eV": 6.4, "resistivity_times_mean_free_path_along_best_axis_1e-16_ohm_m2": 9.83, "resistivity_times_mean_free_path_along_worst_axis_1e-16_ohm_m2": 10.6}, "structure": {"cell": {"a": 4.215, "c": 2.987}, "sites": [["Ru", "2e", 0, 0.5, 0.5], ["Al", "1a", 0, 0, 0], ["Ge", "1c", 0.5, 0.5, 0]], "relaxed_in": "r²SCAN", "starting_structure": "a calculated one from the Open Quantum Materials Database"}, "ground_state": {"method": "r²SCAN", "program": "dft", "energy_above_hull_meV_per_atom": 2, "magnetic_order": "none"}, "notes_on_the_results": {"notes": ["The plasma frequency is 6.40 eV in the ab plane and 6.36 along c, with a root mean square of 6.39. On their own k-mesh, these sums have 0.42 states per eV and atom at the Fermi level.", "The resistivity times λ is 10.6 × 10⁻¹⁶ Ω m² in the ab plane and 9.83 along c, with a harmonic mean of 10.3."]}, "run_times": {"this_property": ["r²SCAN single point with band energies, 3 runs (4 atoms, 800 k-points): from 8 s (bands at 140 k-points) to 11 s (bands at 320 k-points) on 4 vCPUs (AMD EPYC), summing to 28 s.", "BoltzTraP2, band interpolation and Boltzmann transport, 2 runs (4 atoms, 4 bands): 9 s (336 irreducible k-points) and 10 s (140 irreducible k-points) on 4 vCPUs (Intel Xeon).", "Together these used 3.1 vCPU-minutes."]}}